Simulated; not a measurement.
{"formula": "CrTaF6", "space_group": "I4/mmm", "property": "surface energy and band edges", "of": {"face": "(1 1 2)", "termination": "half a plane of F, with F at 0.18 Å beneath it as cut"}, "method": {"name": "r²SCAN on a slab, with HSE06 for the band edges that are marked so", "program": "dft", "known_error": "Magnets with a gap are untested, and on ten faces of other crystals ionisation energies were on average 0.8 eV too low in r²SCAN and 0.4 eV off in HSE06, and up to 1.7 and 1.1 too low."}, "notes": ["The slab was started in the crystal's magnetic order, and no other was tried at the face.", "The band edges are the crystal's own, and leave out the face's states in the gap.", "The moments are sizes, for each element's outermost atoms, however deep those lie. Each is within a sphere whose radius is about 0.4 of its atom's shortest bond, so a change in that bond at the face changes the value by that alone.", "The cut leaves half of one plane on each side, and a face that ends in a whole plane can have very different values.", "The cut breaks 8.5 Cr–F (1.97 to 2.40 Å) bonds per nm², for the two new faces together.", "The slab's atoms weren't shaken in DFT, so any distortion that orders the orbitals at the face may have been missed. In our tests with a U on six faces whose ions have a choice of orbitals, shaking lowered two surface energies, by 12 and 23%.", "The slab is bare and stoichiometric. A learned potential (PET-OMat) chose its cut and starting positions, from which r²SCAN relaxed it, with its middle held. A reconstruction may have been missed.", "The values leave out spin–orbit coupling.", "The remaining notes are on the crystal's structure and ground state.", "The magnetic orders were compared without spin–orbit coupling, which is strong on Ta, and can change which is lowest.", "r²SCAN can choose the wrong magnetic order, or give one to a crystal that really has none.", "r²SCAN puts the magnetic metals Cr, Fe and Co too low in energy beside many of their compounds, so this crystal's energy above the hull may be too high."], "caution": "Some of these results are doubtful; see the notes after them.", "values": {"surface_energy_J_per_m2": 0.28, "ionisation_energy_eV": 4.08, "electron_affinity_eV": 3.55, "ionisation_energy_hse06_eV": 4.7, "electron_affinity_hse06_eV": 2.4, "gap_at_face_eV": 0.27, "empty_surface_states_below_conduction_bottom_eV": 0.25, "tensile_surface_stress_averaged_over_directions_N_per_m": 0.3, "outer_atoms_move_out_from_slab_middle_A": {"F": -0.07}, "moment_within_spheres_of_topmost_atoms_μB": {"Cr": 3.51, "Ta": 0.03}, "their_moment_within_spheres_in_the_crystal_μB": {"Cr": 3.09, "Ta": 0.38}}, "structure": {"cell": {"a": 5.647, "c": 8.63}, "sites": [["Cr", "2a", 0, 0, 0], ["Ta", "2b", 0, 0, 0.5], ["F", "4e", 0, 0, 0.2784], ["F", "8h", 0.2471, 0.2471, 0]], "relaxed_in": "r²SCAN", "starting_structure": "a calculated one from the Alexandria database", "slab": {"atoms": 96, "thickness_A": 17.6, "surface_cell": {"a": 7.99, "b": 11.76, "gamma": 90.0}}}, "ground_state": {"method": "r²SCAN", "program": "dft", "energy_above_hull_meV_per_atom": 108, "magnetic_order": "antiferromagnetic", "kind_of_order_is_decided_in_this_method": false}, "notes_on_the_results": {"notes": ["In r²SCAN+U (U = 1 eV on Cr) the crystal has a gap of 0.23 eV. Here it's relaxed and cut without the U, which our slabs keep only for closed shells, or for magnets with a clear gap. The slab's d or f electrons may still have settled in other orbitals than the crystal's, which isn't checked directly.", "The remaining notes are on the crystal's structure and ground state.", "The crystal's relaxation began in space group Fm-3m with 8 atoms in the primitive cell, and didn't keep that symmetry.", "The magnetic order is undecided, since the states that were compared may fill their orbitals differently.", "Against the structure on which the magnetic orders were first compared, the lowest one's relaxation strains the crystal by up to 5.0% and shifts atoms by up to 0.17 Å.", "Without a U, the gap in r²SCAN of a compound with moments on an open d shell can be several times too narrow."]}, "run_times": {"this_property": ["The learned potential PET-OMat, first guess at the structure, which DFT may not use (16 atoms): 12 s on 4 vCPUs (AMD EPYC).", "The learned potential PET-OMat, screening and relaxations of candidate slabs, 3 runs (at most 96 atoms): from 2.7 min (1 face) to 13 min (12 faces) on 16 vCPUs (AMD EPYC), summing to 20 min.", "r²SCAN relaxation in a fixed cell, 12 runs (spin-polarised, cell with vacuum): from 36 s (32 atoms, 16 k-points, 6 steps) to 24 min (96 atoms, 20 k-points, 11 steps) on 16 vCPUs, summing to 84 min.", "r²SCAN single point, 18 runs (spin-polarised): from 16 s (32 atoms, 25 k-points, cell with vacuum) to 8.4 min (64 atoms, 35 k-points, cell with vacuum) on 16 vCPUs, summing to 52 min.", "r²SCAN single point, 4 runs (spin-polarised): from 14 s (16 atoms, 100 k-points) to 39 s (32 atoms, 9 k-points, cell with vacuum) on 4 vCPUs (Intel Xeon), summing to 1.8 min.", "r²SCAN single point with band energies, 5 runs (spin-polarised, cell with vacuum): from 30 s (48 atoms, 25 k-points, bands at 17 k-points) to 13 min (80 atoms, 60 k-points, bands at 18 k-points) on 16 vCPUs, summing to 30 min.", "r²SCAN single point with band energies, 2 runs (16 atoms, bands at 1 k-point, spin-polarised): 11 s (32 k-points) and 14 s (64 k-points) on 4 vCPUs (Intel Xeon).", "HSE06 single point with band energies (16 atoms, 32 k-points, bands at 1 k-point, spin-polarised): 21 s on 16 vCPUs (Intel Xeon).", "HSE06 single point, 4 runs (spin-polarised, cell with vacuum): from 3.0 min (32 atoms, 9 k-points) to 7.5 min (64 atoms, 6 k-points) on 16 vCPUs, summing to 20 min.", "HSE06 single point (64 atoms, 6 k-points, spin-polarised, cell with vacuum): 8.2 min on 32 vCPUs (Intel Xeon).", "Together these used 60 vCPU-hours.", "These runs were for 5 cuts of its faces together."]}}